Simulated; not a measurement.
{"formula": "FrClF4", "space_group": "C2/c", "property": "refractive index and optical absorption", "method": {"name": "r²SCAN by independent particles, moved to HSE06's gap, without excitons, local fields, phonons or spin–orbit coupling", "program": "dft", "known_error": "In our tests on 54 crystals with direct gaps over 1.2 eV, it missed the refractive index measured below the gap by 3% on average, while Abbe numbers were about a quarter too high, and absorption near the edge was often only half the measured."}, "notes": ["Local fields, which are strong in a molecule or a molecular ion, would lower the index most along its bonds, and can halve the birefringence.", "The onsets rest on HSE06's gap, which is too narrow in such halides, and leave out excitons, which lower a real edge and so take back part of that error. In our tests on five, that gap lay from 1.5 eV under the measured edge of absorption to 0.3 above it.", "Coordinates of k are in the reciprocal axes of the conventional cell.", "The remaining notes are on the crystal's structure and ground state.", "Nearly all the compounds of Fr from which the hull is built are copies of like elements' compounds, so a missing competing phase is likelier than usual.", "The gap of a halide in r²SCAN is typically 25 to 35% too narrow, by our tests."], "values": {"refractive_index_at_long_wavelengths": 1.61, "electronic_permittivity": 2.6, "refractive_index_at_589_nm": 1.63, "refractive_index_at_589_nm_by_polarisation": {"at 9° from c": 1.51, "along b": 1.65, "nearly perpendicular to the bc plane": 1.74}, "birefringence_at_long_wavelengths": 0.208, "birefringence_at_589_nm": 0.224, "abbe_number": 37, "onset_of_direct_absorption_at_1_per_μm_eV": 5.81, "onset_above_band_gap_eV": 0.09, "onset_of_direct_absorption_at_10_per_μm_eV": 6.59, "direct_absorption_at_589_nm_per_μm": 0, "efficiency_of_an_ideal_solar_cell_0.5_μm_thick_by_direct_absorption_percent": 0.0}, "structure": {"cell": {"a": 11.024, "b": 5.689, "c": 8.752, "beta": 109.63}, "sites": [["Fr", "4e", 0, 0.2039, 0.25], ["Cl", "4c", 0.25, 0.25, 0], ["F", "8f", 0.0781, 0.3072, 0.9347], ["F", "8f", 0.2253, 0.0105, 0.606]], "relaxed_in": "r²SCAN", "starting_structure": "a guess, made by putting other elements into another crystal's structure, with its cell estimated from like compounds, by learned potentials and a fit to DFT's volumes"}, "ground_state": {"method": "r²SCAN", "program": "dft", "energy_above_hull_meV_per_atom": 0, "magnetic_order": "none"}, "notes_on_the_results": {"notes": ["Every transition is moved up by 1.51 eV, which makes the least direct gap 5.74 eV, as in HSE06. That is also its band gap, to within 0.02 eV.", "The transition across r²SCAN's least direct gap, at the zone-boundary point k = (1, 0, 0), is forbidden or nearly so: its Kane energy 2|p|²/m is under 0.01 eV. The first transition at that point whose mean Kane energy is 1 eV or more lies 0.88 eV higher.", "The polarisations' onsets lie close together: their spread, from where one reaches 1 per μm to where all do, is 0.08 eV.", "Up to 13 eV, the mean ε₂, smoothed by 0.1 eV, has 5 peaks, of which the lowest in energy and the most prominent are 0.18 at 6.0 eV, 12 at 6.8 eV, 1.0 at 7.4 eV and 8.6 at 9.1 eV."]}, "run_times": {"this_property": ["HSE06 single point with band energies (12 atoms, 30 k-points, bands at 5 k-points): 17 s on 16 vCPUs (Intel Xeon).", "r²SCAN single point with independent-particle optics, 2 runs (12 atoms, 72 k-points): 30 s (1 k-point for the optics, 26 empty bands) and 12 min (50 empty bands, k·p interpolation between the k-points) on 4 vCPUs (Intel Xeon).", "Together these used 53 vCPU-minutes."]}}